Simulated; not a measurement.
{"material": "amorphous GaTbO₃ on monolayer WSe₂", "family": "amorphous insulators on monolayer channels", "design": {"channel": "WSe2", "host": "Ga", "guest": "Tb", "share": 0.5, "nitrogen": 0}, "what": "one periodic stack of amorphous GaTbO₃ and monolayer WSe₂, with two interfaces", "formula": "Ga26Tb26W12H8O82Se24", "method": "A stack is periodic, with one perfect trigonal prismatic sheet of 12 formula units between the two faces of a film of the insulator. The film was melted and quenched alone by the learned potential PET-MAD, with every mass set to 25 u, and four hydrogens on each face, which extra anions balance (two H₂O in an oxide). Restraints kept it within 21 Å, the anions apart, and each hydrogen on an anion near its face. That potential, with D3's dispersion, laid the sheet on the film and set the stack's height. Then r²SCAN+rVV10 relaxed its atoms for up to about eight steps at Γ, and r²SCAN at one other k-point lined up the sheet and the film's middle by the potentials at their atoms. The insulator's edges are medians over 6 cells of the glass alone, which PET-MAD quenched and r²SCAN relaxed. They are from PBE0 with 1/ε∞ of exact exchange, in one snapshot of PET-MAD's zero-point and 300 K vibrations. The sheet is cut from the 2H crystal, as r²SCAN+rVV10 relaxes that. Its edges are the free sheet's in HSE06, each moved as spin–orbit coupling moves r²SCAN's. The code is our DFT code, but for the crystal, the spin–orbit shifts and the glass's ε∞, which are VASP's.", "check_against_measurements": {"summary": "This method failed its check, against 20 barriers for holes by photoemission on MoS₂ and WS₂ of one or more layers. A change of insulator was 1.31 eV off (root mean square), where 0.5 was allowed and predicting no change gives 1.28. The values were 1.0 eV off, and the worst, one each of TiO₂ and ZnO, 2.5 eV. Three changes of channel on silica were 0.95 eV off, against 0.57. Six conduction edges by internal photoemission were from 0.4 eV too low to 1.4 eV too high. These figures are from before hydrogen was tethered to the anions in the melt. The channel's gap, which the barrier for electrons subtracts, is unchecked, as are the density, the permittivity and the bonds.", "properties": {}}, "known_limit": "Where our DFT code holds a lanthanide's 4f shell in the core, it uses pslibrary's PAW files with an added f projector. That projector was set by agreement with VASP, so a repeat in VASP isn't wholly independent.", "caveats": ["The barriers rest on the dipoles of the film's faces, which the potential and the assumed amount of hydrogen set, and the standard errors leave that out. The potential feels no long-range field, and nothing keeps a film unpolarised. So a stack's barriers are for the film's middle, between faces whose own can differ by 2 eV. An insulator that is grown on a sheet may meet it quite differently, and its screening of the sheet's gap isn't included.", "A stack has a gap if r²SCAN gives it over 0.3 eV at its one k-point. The others are averaged in, and the mean is unsound if they are the majority.", "The learned potential treated Tb as Y. DFT has Tb with its 4f shell in the core, so the edges leave out any 4f levels.", "By our own rule, a cell is partly crystallised if its cations' strongest Bragg peak is over half a perfect crystal's. Glassy ones have 0.15 to 0.4 of it, and some lie between.", "The hybrid's gaps of these glasses can miss those of real films by about 2 eV either way. Silica's is 9.9 eV against a measured 8.9 (Afanas'ev and Stesmans, 2000).", "The quick quench leaves defects in some films, such as molecules of water, or silicon with under four anions."], "this_stack": {"electron_barrier_ev": 1.11, "hole_barrier_ev": 2.322, "r2scan_gap_at_one_k_point_ev": 2.207}, "mean_of_all_stacks": {"electron_barrier_ev": 1.194, "hole_barrier_ev": 2.238, "percent_with_a_gap": 100.0}, "partly_crystallised": false, "strongest_bragg_peak_of_the_cations": 0.289, "closest_pair_across_without_hydrogen": {"atoms": "Se–O", "angstrom": 2.81}, "hydrogens_on_no_anion": 0, "oxygens_with_two_or_more_hydrogens": 0, "quench_ps": 14.7, "structure_from_learned_potential": {"lattice_angstrom": [[11.424, 0.0, 0.0], [-5.712, 9.894, 0.0], [0.0, 0.0, 24.037]], "sites_fractional": [["W", 0.1739, 0.6486, 0.0681], ["Se", 0.8401, 0.3135, 0.9985], ["Se", 0.8391, 0.3134, 0.1367], ["W", 0.34, 0.9803, 0.0677], ["Se", 0.0066, 0.6478, 0.9992], ["Se", 0.0053, 0.6461, 0.1373], ["W", 0.174, 0.1462, 0.0667], ["Se", 0.8388, 0.8133, 0.001], ["Se", 0.8395, 0.8142, 0.137], ["W", 0.3405, 0.4811, 0.0679], ["Se", 0.0062, 0.1482, 0.9986], ["Se", 0.0088, 0.1484, 0.1365], ["W", 0.5059, 0.814, 0.0682], ["Se", 0.1736, 0.4813, 0.9991], ["Se", 0.1735, 0.4817, 0.1367], ["W", 0.5089, 0.3126, 0.0658], ["Se", 0.1726, 0.979, 0.9984], ["Se", 0.1743, 0.9817, 0.1372], ["W", 0.6716, 0.6453, 0.0685], ["Se", 0.3405, 0.3151, 0.9979], ["Se", 0.3442, 0.312, 0.1337], ["W", 0.8394, 0.9817, 0.0681], ["Se", 0.5063, 0.6471, 0.9991], ["Se", 0.5056, 0.6464, 0.1376], ["W", 0.6727, 0.1464, 0.0675], ["Se", 0.3403, 0.8139, 0.9985], ["Se", 0.3394, 0.8145, 0.1374], ["W", 0.8388, 0.4796, 0.0677], ["Se", 0.5065, 0.1446, 0.9971], ["Se", 0.5068, 0.1478, 0.1364], ["W", 0.0079, 0.8147, 0.0686], ["Se", 0.6742, 0.4816, 0.998], ["Se", 0.6716, 0.4777, 0.1364], ["W", 0.0064, 0.3147, 0.0679], ["Se", 0.6729, 0.9793, 0.9986], ["Se", 0.6729, 0.981, 0.1373], ["O", 0.2374, 0.0996, 0.2871], ["O", 0.8298, 0.5541, 0.6132], ["Tb", 0.6575, 0.0551, 0.4552], ["O", 0.8699, 0.7336, 0.6994], ["Ga", 0.2655, 0.9465, 0.2924], ["O", 0.6348, 0.3563, 0.5552], ["O", 0.7033, 0.2146, 0.7509], ["O", 0.8253, 0.538, 0.4717], ["O", 0.5271, 0.3424, 0.2615], ["Ga", 0.4655, 0.6141, 0.5971], ["O", 0.1183, 0.0291, 0.4256], ["O", 0.1891, 0.5091, 0.6628], ["O", 0.5258, 0.7833, 0.6365], ["Ga", 0.35, 0.2824, 0.2675], ["Tb", 0.1629, 0.669, 0.7951], ["O", 0.9915, 0.7161, 0.3824], ["Ga", 0.5164, 0.1645, 0.5652], ["O", 0.4372, 0.3771, 0.741], ["O", 0.1547, 0.84, 0.485], ["Ga", 0.1775, 0.4478, 0.435], ["Ga", 0.527, 0.9126, 0.5854], ["Tb", 0.1299, 0.4676, 0.5713], ["O", 0.8277, 0.3867, 0.8605], ["O", 0.5423, 0.5077, 0.4191], ["O", 0.3527, 0.1415, 0.5837], ["O", 0.3509, 0.7976, 0.4642], ["O", 0.8091, 0.7595, 0.5979], ["Tb", 0.8806, 0.5384, 0.7072], ["Tb", 0.5815, 0.2202, 0.3138], ["Tb", 0.4865, 0.9747, 0.7609], ["Ga", 0.2944, 0.0675, 0.8228], ["O", 0.5866, 0.6314, 0.5384], ["O", 0.1648, 0.3317, 0.7749], ["O", 0.4634, 0.1523, 0.7938], ["Tb", 0.6175, 0.3601, 0.456], ["O", 0.803, 0.336, 0.2823], ["Tb", 0.7834, 0.1432, 0.6657], ["Tb", 0.0522, 0.13, 0.8417], ["O", 0.0027, 0.22, 0.6789], ["Tb", 0.4847, 0.8864, 0.3366], ["O", 0.7794, 0.6157, 0.2538], ["O", 0.2674, 0.6299, 0.8643], ["O", 0.0491, 0.2659, 0.307], ["Tb", 0.0531, 0.1037, 0.6203], ["O", 0.9837, 0.9669, 0.8973], ["O", 0.5597, 0.2952, 0.6706], ["Tb", 0.3256, 0.046, 0.4433], ["O", 0.7362, 0.479, 0.3587], ["Ga", 0.3829, 0.3492, 0.4039], ["O", 0.9983, 0.3155, 0.4366], ["O", 0.0951, 0.709, 0.7004], ["O", 0.2727, 0.1761, 0.8752], ["O", 0.8298, 0.0572, 0.4885], ["O", 0.3735, 0.4204, 0.5988], ["O", 0.3682, 0.9717, 0.6896], ["Ga", 0.8282, 0.8286, 0.8722], ["O", 0.2299, 0.8893, 0.8097], ["O", 0.373, 0.2642, 0.4796], ["Tb", 0.283, 0.738, 0.6596], ["O", 0.3581, 0.8934, 0.5835], ["O", 0.6875, 0.9692, 0.7238], ["Ga", 0.8477, 0.2971, 0.8023], ["O", 0.1107, 0.9557, 0.6585], ["Ga", 0.4532, 0.3731, 0.658], ["Tb", 0.6074, 0.5409, 0.3181], ["O", 0.2925, 0.4637, 0.4924], ["O", 0.8741, 0.9188, 0.7973], ["O", 0.4864, 0.4957, 0.8514], ["O", 0.6013, 0.8465, 0.4066], ["Ga", 0.8181, 0.6387, 0.4095], ["O", 0.5883, 0.9321, 0.829], ["Tb", 0.7749, 0.8786, 0.5394], ["O", 0.4479, 0.0164, 0.276], ["O", 0.8556, 0.3603, 0.6569], ["O", 0.8372, 0.7994, 0.4565], ["O", 0.5168, 0.1212, 0.4896], ["O", 0.3364, 0.6479, 0.5638], ["Ga", 0.6882, 0.5769, 0.5858], ["Tb", 0.7129, 0.793, 0.6834], ["Ga", 0.5624, 0.5223, 0.7805], ["O", 0.3023, 0.5917, 0.3908], ["Tb", 0.0346, 0.1522, 0.4725], ["Tb", 0.0018, 0.7685, 0.6104], ["O", 0.8276, 0.9946, 0.6215], ["O", 0.8918, 0.0467, 0.3774], ["Ga", 0.7521, 0.986, 0.7956], ["Ga", 0.3025, 0.0625, 0.6519], ["O", 0.7614, 0.2857, 0.4327], ["Ga", 0.5824, 0.2826, 0.7453], ["O", 0.9616, 0.658, 0.7948], ["O", 0.6517, 0.0876, 0.3575], ["O", 0.3761, 0.405, 0.3267], ["O", 0.9089, 0.3662, 0.5433], ["Tb", 0.4841, 0.7128, 0.8325], ["O", 0.9933, 0.4409, 0.7611], ["Tb", 0.4592, 0.678, 0.4691], ["Ga", 0.8237, 0.5317, 0.8367], ["O", 0.5845, 0.8775, 0.5205], ["Ga", 0.2525, 0.2559, 0.7428], ["O", 0.2701, 0.2137, 0.6709], ["Ga", 0.3116, 0.3323, 0.5328], ["O", 0.1976, 0.2904, 0.4042], ["Ga", 0.0892, 0.3823, 0.7157], ["Ga", 0.7959, 0.3861, 0.5901], ["O", 0.7579, 0.732, 0.3549], ["Tb", 0.1678, 0.7023, 0.4056], ["O", 0.1272, 0.7845, 0.2746], ["O", 0.6927, 0.4658, 0.7762], ["Ga", 0.9124, 0.4238, 0.4708], ["Ga", 0.0224, 0.8817, 0.4733], ["O", 0.5819, 0.5662, 0.6496], ["O", 0.8228, 0.6543, 0.8879], ["O", 0.2532, 0.3571, 0.2337], ["Tb", 0.9436, 0.6025, 0.3021], ["O", 0.4164, 0.6942, 0.2826], ["O", 0.5965, 0.6871, 0.7612], ["O", 0.6539, 0.7589, 0.8845], ["O", 0.0567, 0.5096, 0.3417], ["O", 0.1252, 0.255, 0.5527], ["O", 0.6231, 0.1006, 0.5991], ["O", 0.3132, 0.9132, 0.369], ["O", 0.0135, 0.9711, 0.5379], ["Tb", 0.8863, 0.2612, 0.3547], ["O", 0.4557, 0.2278, 0.3852], ["O", 0.3573, 0.7498, 0.7548], ["Tb", 0.2254, 0.4787, 0.3089], ["Tb", 0.0906, 0.1191, 0.343], ["Ga", 0.7732, 0.871, 0.3959], ["O", 0.1673, 0.0848, 0.7761], ["Tb", 0.0421, 0.86, 0.7484], ["O", 0.1039, 0.5523, 0.4752], ["O", 0.8797, 0.1598, 0.8206], ["O", 0.1188, 0.6671, 0.5838], ["Ga", 0.2514, 0.7666, 0.5293], ["H", 0.8061, 0.6951, 0.2315], ["H", 0.4302, 0.71, 0.243], ["H", 0.1645, 0.2893, 0.2212], ["H", 0.8164, 0.3126, 0.2451], ["H", 0.3527, 0.2653, 0.8766], ["H", 0.5568, 0.5545, 0.8777], ["H", 0.8936, 0.671, 0.9145], ["H", 0.2324, 0.5808, 0.8986]]}, "structure_after_r2scan": {"lattice_angstrom": [[11.424, 0.0, 0.0], [-5.712, 9.894, 0.0], [0.0, 0.0, 24.037]], "sites_fractional": [["W", 0.2007, 0.6401, 0.0676], ["Se", 0.868, 0.3052, 0.9987], ["Se", 0.8667, 0.3052, 0.1374], ["W", 0.3681, 0.9728, 0.0677], ["Se", 0.0335, 0.6394, 0.9981], ["Se", 0.0337, 0.6384, 0.1378], ["W", 0.2006, 0.1376, 0.0675], ["Se", 0.8656, 0.8048, 0.0012], ["Se", 0.8681, 0.8067, 0.1375], ["W", 0.3676, 0.4726, 0.0691], ["Se", 0.0345, 0.1408, 0.9985], ["Se", 0.0354, 0.1391, 0.1375], ["W", 0.5352, 0.8051, 0.0684], ["Se", 0.2016, 0.4722, 0.999], ["Se", 0.201, 0.4758, 0.1375], ["W", 0.5372, 0.3043, 0.0669], ["Se", 0.2004, 0.9715, 0.9978], ["Se", 0.2021, 0.9726, 0.1378], ["W", 0.6994, 0.636, 0.0694], ["Se", 0.3686, 0.3068, 0.999], ["Se", 0.3714, 0.3033, 0.1353], ["W", 0.8676, 0.9741, 0.0682], ["Se", 0.5338, 0.6372, 0.9995], ["Se", 0.534, 0.6381, 0.1389], ["W", 0.7002, 0.1374, 0.0678], ["Se", 0.3693, 0.8061, 0.9984], ["Se", 0.3676, 0.806, 0.1374], ["W", 0.867, 0.4723, 0.0679], ["Se", 0.5349, 0.1373, 0.9973], ["Se", 0.5348, 0.1386, 0.1375], ["W", 0.0356, 0.8062, 0.0684], ["Se", 0.7012, 0.4724, 0.9982], ["Se", 0.7, 0.4689, 0.1381], ["W", 0.0351, 0.3065, 0.0687], ["Se", 0.7007, 0.9711, 0.9981], ["Se", 0.7008, 0.9723, 0.1381], ["O", 0.2327, 0.0927, 0.2869], ["O", 0.8177, 0.5562, 0.6152], ["Tb", 0.65, 0.0617, 0.4534], ["O", 0.8661, 0.7378, 0.6975], ["Ga", 0.2709, 0.9508, 0.2969], ["O", 0.6251, 0.3693, 0.556], ["O", 0.7006, 0.2218, 0.748], ["O", 0.8116, 0.5451, 0.4711], ["O", 0.5241, 0.3457, 0.2621], ["Ga", 0.452, 0.6156, 0.5971], ["O", 0.1114, 0.0349, 0.427], ["O", 0.1798, 0.5104, 0.6666], ["O", 0.5228, 0.7912, 0.633], ["Ga", 0.3451, 0.2761, 0.2654], ["Tb", 0.1578, 0.6686, 0.7944], ["O", 0.9771, 0.713, 0.3816], ["Ga", 0.5114, 0.1758, 0.5663], ["O", 0.4303, 0.3802, 0.7414], ["O", 0.1444, 0.8407, 0.4827], ["Ga", 0.1634, 0.4583, 0.4338], ["Ga", 0.5112, 0.9154, 0.5823], ["Tb", 0.1056, 0.4614, 0.5774], ["O", 0.8189, 0.3863, 0.86], ["O", 0.5258, 0.5168, 0.4175], ["O", 0.3426, 0.141, 0.5823], ["O", 0.3372, 0.7899, 0.4645], ["O", 0.7904, 0.7544, 0.5969], ["Tb", 0.8775, 0.5406, 0.7059], ["Tb", 0.5811, 0.2305, 0.3192], ["Tb", 0.4765, 0.9752, 0.7615], ["Ga", 0.2907, 0.0698, 0.8238], ["O", 0.5695, 0.6293, 0.5375], ["O", 0.1574, 0.3292, 0.7761], ["O", 0.4582, 0.1575, 0.7928], ["Tb", 0.6055, 0.3673, 0.4557], ["O", 0.7997, 0.3462, 0.2831], ["Tb", 0.7747, 0.1448, 0.6641], ["Tb", 0.0455, 0.1296, 0.8435], ["O", 0.9955, 0.2207, 0.6794], ["Tb", 0.4876, 0.8904, 0.3335], ["O", 0.7756, 0.6224, 0.254], ["O", 0.2607, 0.6256, 0.864], ["O", 0.0469, 0.2663, 0.301], ["Tb", 0.0485, 0.1059, 0.6205], ["O", 0.9844, 0.9592, 0.8964], ["O", 0.5526, 0.2991, 0.6692], ["Tb", 0.3179, 0.0518, 0.4482], ["O", 0.7191, 0.4826, 0.3586], ["Ga", 0.3702, 0.3535, 0.4035], ["O", 0.9862, 0.3188, 0.4363], ["O", 0.091, 0.7099, 0.7026], ["O", 0.2675, 0.1763, 0.8766], ["O", 0.8206, 0.0613, 0.4876], ["O", 0.36, 0.4203, 0.5995], ["O", 0.3649, 0.9734, 0.6874], ["Ga", 0.8237, 0.828, 0.8717], ["O", 0.2367, 0.8941, 0.8089], ["O", 0.3618, 0.2727, 0.48], ["Tb", 0.2761, 0.7389, 0.6584], ["O", 0.3398, 0.8888, 0.5808], ["O", 0.6819, 0.972, 0.7237], ["Ga", 0.8394, 0.2964, 0.8022], ["O", 0.1057, 0.9561, 0.659], ["Ga", 0.4431, 0.3754, 0.6584], ["Tb", 0.5928, 0.5489, 0.3154], ["O", 0.2759, 0.4698, 0.4918], ["O", 0.8685, 0.9212, 0.798], ["O", 0.4859, 0.4976, 0.8524], ["O", 0.5977, 0.8541, 0.4063], ["Ga", 0.8051, 0.6442, 0.4083], ["O", 0.5831, 0.9341, 0.8292], ["Tb", 0.761, 0.8803, 0.5396], ["O", 0.4507, 0.025, 0.2769], ["O", 0.8664, 0.3682, 0.6506], ["O", 0.8297, 0.8069, 0.456], ["O", 0.5164, 0.1361, 0.4906], ["O", 0.3139, 0.6419, 0.5699], ["Ga", 0.6717, 0.5719, 0.5852], ["Tb", 0.7042, 0.7945, 0.6828], ["Ga", 0.5577, 0.524, 0.7809], ["O", 0.2957, 0.5955, 0.3877], ["Tb", 0.0266, 0.1596, 0.4711], ["Tb", 0.989, 0.7741, 0.6075], ["O", 0.8227, 0.9968, 0.6213], ["O", 0.8917, 0.0546, 0.3769], ["Ga", 0.7458, 0.9874, 0.7954], ["Ga", 0.295, 0.0611, 0.6506], ["O", 0.7491, 0.2943, 0.4265], ["Ga", 0.5764, 0.2859, 0.744], ["O", 0.9566, 0.662, 0.7956], ["O", 0.6547, 0.0898, 0.3547], ["O", 0.3605, 0.3954, 0.3251], ["O", 0.8922, 0.3685, 0.5379], ["Tb", 0.4788, 0.7148, 0.8332], ["O", 0.9848, 0.4405, 0.7617], ["Tb", 0.4535, 0.6783, 0.4656], ["Ga", 0.8174, 0.5321, 0.8356], ["O", 0.572, 0.8815, 0.5182], ["Ga", 0.2467, 0.2552, 0.7439], ["O", 0.2647, 0.2131, 0.6719], ["Ga", 0.2988, 0.3424, 0.5319], ["O", 0.1859, 0.2981, 0.4026], ["Ga", 0.0814, 0.3806, 0.7179], ["Ga", 0.7907, 0.3953, 0.588], ["O", 0.7487, 0.7382, 0.3543], ["Tb", 0.1667, 0.7148, 0.3991], ["O", 0.1486, 0.7716, 0.2911], ["O", 0.6887, 0.469, 0.7745], ["Ga", 0.9008, 0.4321, 0.4661], ["Ga", 0.0137, 0.8852, 0.4736], ["O", 0.5686, 0.5673, 0.6495], ["O", 0.8118, 0.6504, 0.8878], ["O", 0.2421, 0.3367, 0.2283], ["Tb", 0.931, 0.5938, 0.3038], ["O", 0.4392, 0.6885, 0.2839], ["O", 0.5906, 0.6885, 0.7615], ["O", 0.6511, 0.7637, 0.8862], ["O", 0.0456, 0.4999, 0.3428], ["O", 0.1123, 0.2568, 0.553], ["O", 0.6118, 0.1034, 0.598], ["O", 0.3274, 0.933, 0.3737], ["O", 0.0036, 0.9638, 0.541], ["Tb", 0.8847, 0.2612, 0.3525], ["O", 0.4433, 0.2325, 0.3868], ["O", 0.3538, 0.7509, 0.7543], ["Tb", 0.2222, 0.4816, 0.3069], ["Tb", 0.0924, 0.1255, 0.3426], ["Ga", 0.7699, 0.88, 0.3952], ["O", 0.162, 0.0853, 0.7776], ["Tb", 0.0379, 0.8613, 0.7483], ["O", 0.089, 0.5617, 0.4698], ["O", 0.873, 0.1607, 0.8209], ["O", 0.0986, 0.662, 0.5831], ["Ga", 0.2311, 0.7559, 0.5273], ["H", 0.8073, 0.711, 0.2385], ["H", 0.4559, 0.7044, 0.2444], ["H", 0.1465, 0.2788, 0.2375], ["H", 0.8081, 0.3218, 0.2454], ["H", 0.3477, 0.2648, 0.8799], ["H", 0.5556, 0.5557, 0.8789], ["H", 0.8864, 0.6711, 0.9128], ["H", 0.2262, 0.5757, 0.8981]]}, "definitions": "The barrier for holes is the channel's valence edge less the insulator's, and that for electrons is the insulator's conduction edge less the channel's. By our own rule, the glass's valence edge passes over one filled level for every 20 anions, which in oxides usually puts it 0.2 to 0.7 eV under the highest, and with nitrogen can put it further. Its conduction edge passes over up to as many empty levels that are spread over fewer than ten atoms.", "run_times": ["r²SCAN and HSE06 on the channel in our DFT code, 2 runs (3 to 12 atoms): 24 to 45 s each on 16 vCPUs (AMD EPYC, Intel Xeon).", "melt, quench and vibrations of the glass with PET-MAD, 6 runs (110 atoms): 2,431 to 2,535 s each on 4 vCPUs (AMD EPYC).", "r²SCAN relaxation of the glass in our DFT code, 6 runs (110 atoms): 120 to 667 s each on 16 vCPUs (AMD EPYC).", "levels of the glass in our DFT code, once with HSE06 and twice with dielectric-dependent PBE0, 6 runs (110 atoms): 600 to 714 s each on 16 vCPUs (AMD EPYC, Intel Xeon).", "melt and quench of the film with PET-MAD, 16 runs (142 atoms): 2,154 to 3,027 s each on 4 vCPUs (AMD EPYC).", "relaxation of the sheet on the film with PET-MAD and D3, 16 runs (178 atoms): 396 to 761 s each on 4 vCPUs (AMD EPYC).", "r²SCAN+rVV10 relaxation of the stack in our DFT code, 15 runs (178 atoms): 100 to 294 s each on 16 vCPUs (AMD EPYC, Intel Xeon).", "r²SCAN+rVV10 relaxation of the stack in our DFT code, with no result as it stopped with an error, 2 runs: 269 to 291 s each on 16 vCPUs (AMD EPYC)."]}